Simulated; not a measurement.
{"fragment": "MoCl3", "formula": "MoCl3", "face": "Mo₃Si(110)", "about": "Part of a network of reactions for the thermal atomic layer deposition of Mo3Si on itself. The slab was cut from the crystal at rev-vdW-DF2's lattice (a = 4.891 Å), and is 6.7 Å thick, with its lowest 44% of atoms held and Si outermost. In rev-vdW-DF2 it had the lowest surface energy of 15 endings of 5 low-index faces that aren't polar, each in its smallest cell, at chemical potentials midway between those of the film's equilibria with its two neighbouring solids. In rev-vdW-DF2's tests of this slab with Cl, CO and an adatom, a finer k-mesh than the energies' moved an energy of adsorption by up to 0.008 eV (0.5%), a wider cell (where the site was the same) by 0.005 eV (0.3%), and more held layers by 0.05 eV (3.1%), where the percentages are of those energies' mean size.", "method": "Plane-wave PAW DFT. rev-vdW-DF2 made the structures and vibrations, from starts that learned potentials proposed, and r²SCAN+rVV10, optB88-vdW and RPBE are single points on those structures. optB88-vdW is close kin to rev-vdW-DF2, so their agreement shows little, and RPBE has no dispersion, so it binds large fragments too weakly. A star marks what is adsorbed. Each fragment is alone in its cell on a clean face, where a film that grows is crowded and rough. Energies are electronic, with no zero-point energy unless they say so. The slab is Mo48Si24, with its lowest 32 atoms held, in a cell of 1.35 nm² by 22.5 Å, with a dipole correction. Its k-mesh is 2×2 shifted for structures and 3×3 shifted for energies, which are extrapolated from a Gaussian smearing of 0.2 eV. Each energy had a search for lower electronic states. rev-vdW-DF2's also tested for a magnet, and the other methods have spin only where it found one. Free molecules and solids were relaxed in rev-vdW-DF2 too, in cells and meshes of their own, and each method has one cutoff for them and the slab. Atoms count as bonded within 1.22 times the sum of their covalent radii plus 0.1 Å, and hollows of different stacking aren't told apart. Wavenumbers are with the slab held still, so by the reduced mass the stretch of a bond to one of its atoms is too low, by up to about half where that atom is much the lighter.", "search": "The learned potential PET-MAD relaxed 112 starts, which were made by docking it at random sites. It then tried 64 changes to the lowest. Another learned potential relaxed 144 more starts. DFT relaxed 5 of the proposed structures.", "known_errors": ["Against 9 binding energies of H, O and small molecules on Ru, Rh and Ir, derived from measurements, the mean absolute error was 0.33 eV (29% of the mean size) in rev-vdW-DF2, 0.49 (43%) in r²SCAN+rVV10, 0.33 (29%) in optB88-vdW and 0.29 (25%) in RPBE. In rev-vdW-DF2, all of them were too strong. RPBE's error is mostly that of NH₃ and two alkanes, which it binds too weakly or not at all. In rev-vdW-DF2, 7 differences between them of over 0.2 eV (0.61 on average) were 25% off, and 100% had the right sign. So rev-vdW-DF2 missed our pass mark (0.2 eV and 25%, with differences under 50% off and 85% right in sign). Trends between faces are barely tested. No measured case had a halogen, a precursor or a large ligand, or was on Mo or a compound.", "In all 26 whole reactions that were checked against tabulated enthalpies (of metal halides, carbonyls and RuO₄), all four methods put the way from the gaseous precursor to the film too far uphill, by a mean 1.6 to 1.9 eV a molecule (47% to 57% of the mean size). Their spread doesn't show this error, and how it's shared among the steps is unknown.", "A random 75 early fragments were searched again, about three times as hard and from another seed. In rev-vdW-DF2 that found a state over 0.1 eV lower (3% of a mean formation energy) in 6 of them, by at most 0.8 eV. The larger ones among them had had about 50 to 65 starts on PET-MAD, where later ones have 112."], "first_starts_that_became_something_else_on_PET-MAD": {"MoCl2* + Cl*": 26}, "adsorption_energy_eV": {"reaction": "MoCl3(g) → MoCl3*", "unpaired_electrons_in_the_gas": 3, "rev-vdW-DF2": -4.22, "r²SCAN+rVV10": -3.88, "optB88-vdW": -4.09, "RPBE": -2.47, "range": "1.75 eV, 48% of their mean size (0.34 eV without RPBE)", "signs": "agree"}, "formation_energy_eV": {"reaction": "Mo(solid) + 3 HCl(g) → MoCl3* + 1.5 H2(g)", "rev-vdW-DF2": -3.13, "r²SCAN+rVV10": -3.19, "optB88-vdW": -3.3, "RPBE": -1.9, "range": "1.40 eV, 49% of their mean size (0.17 eV without RPBE)", "signs": "agree"}, "desorption": {"about": "Whole, by detailed balance with an ideal gas, assuming that every collision sticks with no barrier, on 15 sites a nm². It may react sooner. The adsorbate's atoms vibrate harmonically on a rigid slab, with imaginary modes and those under 50 cm⁻¹ raised to that, which understates the entropy of what is loosely bound.", "°C": [200, 300, 400], "rev-vdW-DF2_zero_point_change_on_adsorbing_eV": 0.03, "free_energy_of_adsorption_at_10_Pa_eV": {"rev-vdW-DF2": [-2.77, -2.48, -2.2], "r²SCAN+rVV10": [-2.43, -2.14, -1.86], "optB88-vdW": [-2.64, -2.35, -2.07], "RPBE": [-1.02, -0.74, -0.45]}, "log10_rate_constant_per_s": {"rev-vdW-DF2": [-25.8, -18.1, -12.8], "r²SCAN+rVV10": [-22.1, -15.1, -10.2], "optB88-vdW": [-24.4, -17.0, -11.8], "RPBE": [-7.2, -2.8, 0.3], "range": [18.6, 15.3, 13.1], "range_without_RPBE": [3.7, 3.0, 2.6]}}, "in_rev-vdW-DF2": {"bonded": "Mo to 4 Mo and 2 Si; Cl to 1 Mo (×2); Cl to 1 Si", "bonds_to_the_slab_Å": {"Mo1–Si(s)": [2.44, 2.55], "Mo1–Mo(s)": [2.64, 2.73, 3.15, 3.35], "Cl2–Mo(s)": [2.54], "Cl3–Si(s)": [2.56], "Cl4–Mo(s)": [2.59]}, "own_bonds_Å": {"Mo1–Cl2": 2.44, "Mo1–Cl3": 2.5, "Mo1–Cl4": 2.47}, "bader_charge_e": -0.86, "bader_charges_e": {"Mo1": 0.78, "Cl2": -0.54, "Cl3": -0.55, "Cl4": -0.55}, "work_function_eV": {"clean": 4.7, "with_it": 5.23}, "d_band_centre_of_the_bonded_atoms_when_clean_eV": -0.34, "largest_move_of_a_slab_atom_Å": 0.21, "wavenumbers_cm-1": "54 63 94 104 122 152 171 179 198 244 272 301", "poses_and_their_eV_above_it_on_the_structures_mesh": [["Mo to 4 Mo and 2 Si; Cl to 1 Mo (×2); Cl to 1 Si", 0.0], ["Mo to 3 Mo and 1 Si; Cl to 1 Mo (×2)", 0.42], ["Mo to 2 Mo and 2 Si; Cl to 1 Mo (×2)", 0.49]], "structure_Å": "Mo1 0.00 0.00 0.98; Cl2 0.52 2.09 2.12; Cl3 -2.06 -0.12 2.39; Cl4 0.58 -2.22 1.92; Mo(s) 0.31 -0.42 -1.60; Mo(s) -1.69 0.99 -1.48; Mo(s) 0.69 2.25 -0.40; Mo(s) -0.09 -3.03 -0.45; Si(s) 2.37 0.27 0.08; Si(s) -1.92 -1.20 0.07"}, "run_times": ["a search for a fragment's poses with the learned potential PET-MAD (76 atoms): 454 s on 16 vCPUs (AMD EPYC).", "relaxations with a learned potential, and not DFT (76 atoms): 16 s on one shared H100.", "rev-vdW-DF2 relaxation of a slab, 6 runs (72 to 76 atoms): 31 to 276 s each on 16 vCPUs (AMD EPYC).", "rev-vdW-DF2 single point on a slab, with a search for lower electronic states, 3 runs (72 to 76 atoms): 19 to 366 s each on 16 vCPUs (AMD EPYC).", "r²SCAN+rVV10 single point on a slab, with a search for lower electronic states, 2 runs (72 to 76 atoms): 95 to 173 s each on 16 vCPUs (AMD EPYC).", "optB88-vdW single point on a slab, with a search for lower electronic states, 2 runs (72 to 76 atoms): 30 to 49 s each on 16 vCPUs (AMD EPYC).", "RPBE single point on a slab, with a search for lower electronic states, 2 runs (72 to 76 atoms): 39 s each on 16 vCPUs (AMD EPYC).", "rev-vdW-DF2 force constants of an adsorbate by finite differences in the DFT code (76 atoms): 456 s on 16 vCPUs (AMD EPYC)."]}